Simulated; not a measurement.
{"formula": "ScHfMn4", "space_group": "F-43m", "property": "magnetocrystalline anisotropy and orbital moments", "method": {"name": "r²SCAN with spin–orbit coupling, in the projected form, by second variation, summed by tetrahedra, without the spins' canting", "program": "dft", "known_error": "On 20 ferromagnetic metals in our tests, given their measured structures and orders, it had the measured easy direction for 16 and the anisotropy constant within a factor of two for 10, but another order can reverse its sign. r²SCAN has no unique form for spins that can tilt. On 60 random magnets with small cells, in the DFT code but with smearing, older PAW data and coarser k-meshes, the spin–orbit part in its multicollinear form, which we trust less, differed from the projected form's by a median of 21%, and had the other sign for 6."}, "notes": ["With so heavy an element, second variation can be a third off a self-consistent result.", "The anisotropy is for 0 K, and includes the dipolar energy. We haven't tested the orbital moments against measurements.", "The remaining notes are on the crystal's structure and ground state.", "r²SCAN can give a metal moments that are too large, or that the real one lacks, and can choose the wrong order.", "r²SCAN's large moments on Mn made several metals' volumes over 5% too large in our tests."], "caution": "The crystal's structure or ground state is in some doubt; see the notes after the results.", "values": {"anisotropy_constant_MJ_per_m3": 0.53, "anisotropy_energy_meV_per_magnetic_atom": 0.079, "easy_axis": "a", "direction_is_clear_of_the_k_point_error": true, "orbital_moments_μB": {"spins along a": {"Mn": -0.001}, "spins along b": {"Mn": -0.002}}}, "structure": {"cell": {"a": 7.271}, "sites": [["Sc", "4a", 0, 0, 0], ["Hf", "4c", 0.25, 0.25, 0.25], ["Mn", "16e", 0.6249, 0.6249, 0.6249]], "relaxed_in": "r²SCAN", "starting_structure": "a calculated one from the Alexandria database"}, "ground_state": {"method": "r²SCAN", "program": "dft", "energy_above_hull_meV_per_atom": 38, "magnetic_order": "antiferromagnetic"}, "notes_on_the_results": {"notes": ["In the calculated order, spins are opposed in 2/3 of the Mn–Mn pairs at 2.57 Å. The real crystal's pattern can be another.", "Spin–orbit coupling is added to the collinear state by second variation. In r²SCAN the spin moments within atomic spheres are Mn ±3.09 μB.", "The easy axis is a. Spins at right angles to it, along b, cost 0.079 meV per magnetic atom more, so K = 0.53 MJ/m³, to within about 0.08 from the k-points and how they are summed. The order has less symmetry than the crystal, and these directions are for one of its domains.", "In meV per magnetic atom, the energy along b less that along a is made of +0.138 from spin–orbit coupling in second variation with smearing, +0.009 from removing the smearing and −0.068 from the dipolar fields between the atoms (without a sample's shape). Half the change in each element's spin–orbit energy is Sc −0.008, Hf +0.227, Mn −0.070. That splits what two elements cause together equally between them, and would add up to the first part if second order were exact.", "Orbital moments are means over a site's atoms, projected on orthogonalised (Löwdin) atomic orbitals, in second variation, and positive where parallel to the atom's spin.", "The dipolar part is summed over the spin density of the run without spin–orbit coupling. It leaves out each atom's field on itself, taking an atom to be all the points that lie nearest to it. With touching spheres as the atoms, it would be −0.067 meV per magnetic atom, in place of −0.068.", "In its projected form, r²SCAN sees the spin density only along the direction that is being tested, so a tilt of the spins away from that direction has no exchange field. Symmetry lets the spins cant when they lie along some of these directions. The projected form leaves out the energy of that canting, which can exceed the whole anisotropy, and reverse its sign.", "The finest k-mesh has 3,456 points. The directions' energies are summed on it by tetrahedra, which have no smearing but converge more slowly with the k-mesh. The density, the spin and orbital moments and the elements' shares have a Gaussian smearing of 0.1 eV. The PAW data and the cutoff, of 528 eV, are the defaults of the DFT code.", "The remaining notes are on the crystal's structure and ground state.", "In its magnetic order, a distortion strains the crystal by up to 2.7%, which is averaged out in the structure that is given."]}, "run_times": {"this_property": ["r²SCAN single point (6 atoms, 432 k-points, spin-polarised): 28 s on 4 vCPUs (Intel Xeon).", "NumPy and SciPy, dipolar sum over the spin density: 3 s on 4 vCPUs (Intel Xeon).", "r²SCAN single point with force-theorem magnetic anisotropy, continued from the converged state (6 atoms, 432 k-points, 3,456-point k-mesh for the non-self-consistent bands, spin-polarised): 5.0 min on 4 vCPUs (Intel Xeon).", "Together these used 22 vCPU-minutes."]}}